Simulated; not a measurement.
{"formula": "TiCoRhGe", "space_group": "F-43m", "property": "Bader charges", "method": {"name": "r²SCAN, with Bader's analysis of the density", "program": "our DFT code", "known_error": "In our tests on over 100 crystals, our DFT code's and VASP's mean charges of an element differed by 0.01 e in the median, and by about 0.3 e at most, in perchlorates, where our DFT code's match a calculation with all the electrons."}, "notes": ["A Bader charge is not an oxidation state: in a salt it's usually smaller, and in an alloy it also counts how the atoms share the space.", "Our own script averages the atoms' charges, and gives any maximum of the density on a bond between two like atoms of a non-metal or metalloid to those atoms.", "Electrons between the atoms, as in an electride, count as an atom's unless the density has a maximum there.", "The remaining notes are on the crystal's structure and ground state.", "r²SCAN puts the magnetic metals Cr, Fe and Co too low in energy beside many of their compounds, so one that has been made can seem unstable, most of all where that element is among its competing phases.", "r²SCAN can give a metal moments that are too large, or that the real one lacks, and can choose the wrong order."], "caution": "The crystal's structure or ground state is in some doubt; see the notes after the results.", "structure": {"cell": {"a": 5.991}, "sites": [["Ti", "4a", 0, 0, 0], ["Co", "4c", 0.25, 0.25, 0.25], ["Rh", "4d", 0.75, 0.75, 0.75], ["Ge", "4b", 0.5, 0.5, 0.5]], "relaxed_in": "r²SCAN", "starting_structure": "a calculated one from the Alexandria database"}, "values": {"mean_charges_e": {"Ti": 1.42, "Co": -0.15, "Rh": -1.11, "Ge": -0.17}, "mean_basin_volumes_Å3": {"Ti": 9.2, "Co": 12.3, "Rh": 17.6, "Ge": 14.6}}, "ground_state": {"method": "r²SCAN", "program": "our DFT code", "energy_above_hull_meV_per_atom": 34, "magnetic_order": "ferromagnetic"}, "notes_on_the_results": {"notes": ["The remaining notes are on the crystal's structure and ground state.", "The crystal's relaxation moved far from the starting structure.", "The crystal's relaxation began in space group I-4m2 with 4 atoms in the primitive cell, and ended within 0.03 Å of the higher symmetry of space group F-43m."]}, "run_times": {"this_property": ["Our DFT code, r²SCAN single point with Bader charges (4 atoms, 16×16×16 k-mesh, spin-polarised): 3.9 min on 4 vCPUs (Intel Xeon)."]}}